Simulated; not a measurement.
{"formula": "WCr7", "space_group": "R-3m", "property": "orbital make-up of the electronic states", "method": {"name": "r²SCAN, with Löwdin's projections of the states", "program": "our DFT code", "known_error": "In our tests on 61 crystals, our DFT code and VASP agreed within 0.05 eV on a centre and 1 point on a share nine times in ten, but another choice of orbitals often changes a share by 10 to 60% of itself, and typically moves a centre by 0.1 eV, or by 0.3 for an early metal's d and 0.7 for a metal's p."}, "notes": ["Our DFT code projects the states on free atoms' orbitals, made orthogonal by Löwdin's method, and our own script averages over energy, so counts and shares are approximate.", "A shell's centre is the mean energy of the middle 80% of its filled states, over all its element's atoms, and its marks are the means around their 10% and 90% points. Its count includes its share of the bonds, so a formally empty shell has one too.", "Energies are from the Fermi level, and states are counted down to −17 eV. A shell may have gaps between its marks, so its centre is a mean and needn't be a level. Weight in a distant band can pull a mark far out, and the centre too.", "Densities of states are of both spins, and are converged to about 5%, except beside narrow peaks and in dips. Those at the Fermi level are averaged over about 0.1 eV, so beside a steep edge they take in its tail.", "The rest of the states lies in shells that aren't named, such as most elements' outer s, or in no orbital, as between the atoms. Most metals' empty p shells aren't projected on, so their neighbours' counts and shares take in part of that weight.", "These states are calculated without spin–orbit coupling, which would split W 5d.", "The remaining notes are on the crystal's structure and ground state.", "r²SCAN puts the magnetic metals Cr, Fe and Co too low in energy beside many of their compounds, so one that has been made can seem unstable, most of all where that element is among its competing phases.", "The magnetic orders were compared without spin–orbit coupling, which is strong on W, and can change which is lowest.", "r²SCAN can give a metal moments that are too large, or that the real one lacks, and can choose the wrong order."], "structure": {"cell": {"a": 8.434, "c": 10.347}, "sites": [["W", "6c", 0, 0, 0.1263], ["Cr", "6c", 0, 0, 0.3766], ["Cr", "18h", 0.166, 0.834, 0.458], ["Cr", "18h", 0.166, 0.834, 0.7078]], "relaxed_in": "r²SCAN", "starting_structure": "a calculated one from the Alexandria database"}, "values": {"filled_shells": {"W 5d": {"electrons_per_atom": 5.0, "centre_eV": -2.89, "lower_mark_eV": -4.6, "upper_mark_eV": -1.1}, "Cr 3d": {"electrons_per_atom": 5.0, "centre_eV": -2.51, "lower_mark_eV": -4.1, "upper_mark_eV": -1.3}}, "states_at_the_fermi_level_per_eV_per_atom": 0.14, "mean_states_per_eV_per_atom_in_ranges_from_the_fermi_level": {"−1.5 to 0 eV": 0.61, "−0.3 to 0 eV": 0.12, "0 to 0.3 eV": 0.17, "0 to 1.5 eV": 1.23}, "shares_at_the_fermi_level_percent": {"Cr 3d": 59, "W 5d": 8, "the rest": 32}, "states_at_the_fermi_level_per_eV_per_atom_of_its_element": {"W 5d": 0.093, "Cr 3d": 0.095}}, "ground_state": {"method": "r²SCAN", "program": "our DFT code", "energy_above_hull_meV_per_atom": 76, "magnetic_order": "antiferromagnetic"}, "notes_on_the_results": {"notes": ["Within 1.5 eV of the Fermi level the density of states, per eV and atom and averaged over about 0.1 eV, is highest (2.30) at the upper end of that range. Within 1.5 eV of the Fermi level it is lowest (0.11) at −0.10 eV."]}, "run_times": {"this_property": ["Our DFT code, r²SCAN single point with density of states (16 atoms, 6×6×6 k-mesh, 11×11×11 k-mesh for the density of states, spin-polarised): 2.7 min on 16 vCPUs (Intel Xeon)."]}}